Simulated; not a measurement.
{"formula": "C28H18Eu2N4O16S2", "space_group": "P-1", "property": "Bader charges", "method": {"name": "r²SCAN+rVV10, with Bader's analysis of the density", "program": "our DFT code", "known_error": "In our tests on over 100 crystals, our DFT code's and VASP's mean charges of an element differed by 0.01 e in the median, and by about 0.3 e at most, in perchlorates, where our DFT code's match a calculation with all the electrons."}, "notes": ["Sites are numbered by element in the order of the structure's list, and are given only where an element's atoms differ by 0.05 e or more.", "A Bader charge is not an oxidation state: in a salt it's usually smaller, and in an alloy it also counts how the atoms share the space.", "Our own script averages the atoms' charges, and gives any maximum of the density on a bond between two like atoms of a non-metal or metalloid to those atoms.", "Electrons between the atoms, as in an electride, count as an atom's unless the density has a maximum there.", "The remaining notes are on the crystal's structure and ground state.", "r²SCAN can make the volume of a compound of divalent Eu 5% too small. It also binds trivalent Eu too weakly, by about 0.6 eV for each Eu atom beyond its usual error, in our test against measurement."], "caution": "The crystal's structure or ground state is in some doubt; see the notes after the results.", "values": {"mean_charges_e": {"N": -1.35, "H": 0.28, "Eu": 2.19, "C": 0.37, "O": -1.32, "S": 3.37}, "charges_of_unlike_sites_e": {"N1": -1.32, "N2": -1.37, "H1": 0.13, "H2": 0.16, "H3": 0.1, "H4": 0.54, "H5": 0.1, "H6": 0.13, "H7": 0.62, "H8": 0.06, "H9": 0.65, "C1": -0.01, "C2": 1.74, "C3": 0.0, "C4": 0.0, "C5": 0.41, "C6": 1.13, "C7": 0.44, "C8": 0.02, "C9": -0.01, "C10": -0.2, "C11": 0.01, "C12": -0.01, "C13": -0.02, "C14": 1.67, "O1": -1.27, "O2": -1.28, "O3": -1.39, "O4": -1.29, "O5": -1.41, "O6": -1.4, "O7": -1.27, "O8": -1.24}, "mean_basin_volumes_Å3": {"N": 13.4, "H": 4.8, "Eu": 14.7, "C": 8.9, "O": 16.1, "S": 5.1}}, "structure": {"cell": {"a": 7.493, "b": 9.514, "c": 10.107, "alpha": 100.18, "beta": 98.62, "gamma": 93.82}, "sites": [["N", "2i", 0.076, 0.2547, 0.327], ["N", "2i", 0.2015, 0.6807, 0.727], ["H", "2i", 0.0305, 0.7965, 0.014], ["H", "2i", 0.1514, 0.9006, 0.7407], ["H", "2i", 0.2603, 0.3802, 0.6923], ["H", "2i", 0.3406, 0.6949, 0.7484], ["H", "2i", 0.312, 0.6882, 0.0824], ["H", "2i", 0.3668, 0.476, 0.4155], ["H", "2i", 0.373, 0.0822, 0.6971], ["H", "2i", 0.469, 0.4753, 0.1196], ["H", "2i", 0.4901, 0.0938, 0.8417], ["Eu", "2i", 0.3118, 0.0861, 0.381], ["C", "2i", 0.0231, 0.6911, 0.368], ["C", "2i", 0.0266, 0.159, 0.6336], ["C", "2i", 0.0435, 0.3092, 0.0059], ["C", "2i", 0.0489, 0.5695, 0.0146], ["C", "2i", 0.0903, 0.5554, 0.6871], ["C", "2i", 0.0969, 0.7895, 0.7164], ["C", "2i", 0.0851, 0.4028, 0.3452], ["C", "2i", 0.1243, 0.4126, 0.6735], ["C", "2i", 0.2021, 0.6504, 0.398], ["C", "2i", 0.2263, 0.328, 0.0543], ["C", "2i", 0.2315, 0.5058, 0.388], ["C", "2i", 0.2376, 0.583, 0.0611], ["C", "2i", 0.3249, 0.4644, 0.0807], ["C", "2i", 0.3669, 0.7518, 0.453], ["O", "2i", 0.0613, 0.9196, 0.3055], ["O", "2i", 0.1659, 0.1222, 0.5847], ["O", "2i", 0.2221, 0.062, 0.0978], ["O", "2i", 0.3564, 0.8853, 0.4967], ["O", "2i", 0.4385, 0.2436, 0.2416], ["O", "2i", 0.4823, 0.1645, 0.0092], ["O", "2i", 0.4919, 0.0675, 0.7438], ["O", "2i", 0.4797, 0.2959, 0.5352], ["S", "2i", 0.3474, 0.1856, 0.0983]], "relaxed_in": "r²SCAN+rVV10", "starting_structure": "a measured one from the Crystallography Open Database"}, "ground_state": {"method": "r²SCAN+rVV10", "program": "our DFT code", "energy_above_hull_meV_per_atom": 177, "magnetic_order": "ferromagnetic", "kind_of_order_is_decided_in_this_method": false}, "notes_on_the_results": {"notes": ["The remaining notes are on the crystal's structure and ground state.", "Its Eu has a moment of about 6 μB, which marks it as trivalent, or nearly so. The real trivalent ion has no moment in its ground state, since its orbital moment, which is left out here, cancels its spin. r²SCAN+rVV10 also puts its one empty majority-spin 4f level at or just above the Fermi level, which closes any real gap or makes it far too narrow.", "The magnetic order is undecided, since the lowest states are too close to rank with confidence.", "The ground state's Fermi level lies about 0.2 eV below a gap of about 2.9 eV, with 2 holes between them for every 70 atoms. A functional without exact exchange, or a high symmetry, can spread out a carrier that the real crystal traps. r²SCAN puts europium's filled 4f states too high, which often closes a gap, and then makes its magnetic order unreliable. In that functional the crystal's electrons nearly fill whole bands, so the real one may well be a semiconductor.", "r²SCAN+rVV10 can choose the wrong magnetic order in a metal."]}, "run_times": {"this_property": ["Our DFT code, r²SCAN+rVV10 single point with Bader charges (70 atoms, 160 k-points, spin-polarised): 20 min on 16 vCPUs (AMD EPYC)."]}}